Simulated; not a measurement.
{"formula": "Ca2YS3", "space_group": "Immm", "property": "relaxed structure and formation energy", "method": {"name": "r²SCAN", "program": "dft", "known_error": "On compounds other than oxides and halides in our tests, it missed measured formation enthalpies by 0.06 eV per atom and volumes by 1.6% on average. Its competing phases and elements may have used any of our builds. Put on one zero, their energies agreed within 0.13 meV per atom in nine of ten, but about one magnetic run in fifty ended in another state."}, "notes": ["A learned potential took the relaxation's first steps, and DFT finished it. No distortion of lower symmetry was looked for, except any that an order of spins or orbitals brings, so the crystal may be unstable against one.", "The hull is built from a list of measured and predicted phases of these elements, in the same method. Most of those were relaxed by a learned potential and then loosely by DFT, which in a few left the potential's cell as it was.", "In our tests the cohesive energies of 22 transition metals missed by 0.4 eV per atom on average, and a compound carries its elements' errors in proportion.", "The states at the Fermi level are averaged over about 0.1 eV.", "A label such as S1 counts that element's sites, in the structure's order.", "The formation energy is relative to fcc Ca, hcp Y (ferromagnetic in r²SCAN, unlike the real metal; the moments lower that metal by about 40 meV per Y atom) and orthorhombic S₈."], "structure": {"cell": {"a": 3.959, "b": 5.614, "c": 11.961}, "sites": [["Ca", "4i", 0, 0, 0.332], ["Y", "2a", 0, 0, 0], ["S", "2d", 0.5, 0, 0.5], ["S", "4j", 0.5, 0, 0.163]], "relaxed_in": "r²SCAN", "before_relaxation": {"source": "a calculated one from the Alexandria database", "space_group": "Immm", "cell": {"a": 3.973, "b": 5.636, "c": 11.989}, "sites": [["Ca", "4i", 0, 0, 0.3319], ["Y", "2a", 0, 0, 0], ["S", "2d", 0.5, 0, 0.5], ["S", "4j", 0.5, 0, 0.163]]}}, "values": {"formation_energy_eV_per_atom": -2.375, "energy_above_hull_meV_per_atom": 21, "cohesive_energy_eV_per_atom": 5.23, "band_gap_eV": 0.0, "states_at_fermi_level_per_eV_per_atom": 0.28, "unenhanced_sommerfeld_coefficient_mJ_per_K2_per_mol_of_atoms": 0.66, "density_g_per_cm3": 3.31, "volume_Å3_per_atom": 22.16, "magnetic_order": "none", "dimensions_of_bonding": 3, "is_polar": false, "nearest_neighbours_Å": {"Y–S": 2.78, "Ca–S": 2.81}, "neighbours": {"Ca": "6 S (2 at 2.81, 2 at 2.82 and 2 at 2.83 Å) [CaS₆ octahedron]", "Y": "6 S (4 at 2.78 and 2 at 2.81 Å) [YS₆ octahedron]", "S1": "2 Y at 2.81 Å and 4 Ca at 2.82 Å", "S2": "2 Y at 2.78 Å and 4 Ca (2 at 2.81 and 2 at 2.83 Å)"}, "shortest_distances_of_other_pairs_Å": {"Ca–Ca": 3.96, "Y–Y": 3.96, "Ca–Y": 3.97}, "lowest_mixture_of_other_formulas": [{"formula": "CaS", "space_group": "Fm-3m", "share_of_atoms": 0.5, "formation_energy_eV_per_atom": -2.461, "structure_is_from": "the Materials Project"}, {"formula": "CaY2S3", "space_group": "P-3m1", "share_of_atoms": 0.5, "formation_energy_eV_per_atom": -2.333, "structure_is_by_analogy": true}], "energy_above_that_mixture_meV_per_atom": 21}, "notes_on_the_results": {"notes": ["Through its 6 S, Ca shares edges with 7 Ca and 5 Y, and corners with 4 Ca (Ca–S–Ca 178 to 180°) and 2 Y. Through its 6 S, Y shares edges with 10 Ca and 2 Y, and corners with 4 Ca and 2 Y (Y–S–Y 180°).", "Another structure of this formula, one from OQMD in space group P-3m1, lies 9 meV per atom below the crystal. That structure has a formation energy of −2.385 eV per atom and 22.2 Å³ per atom, and is listed with 6 atoms in its primitive cell. On its own mesh of k-points, that structure's gap is zero in r²SCAN.", "No lower state came from starting with parallel or opposed spins."]}, "run_times": {"relaxation_and_ground_state": ["The learned potential PET-MAD, first guess at the structure, which DFT may not use (6 atoms): 16 s on 4 vCPUs (AMD EPYC).", "r²SCAN single point, 11 runs: from 7 s (6 atoms, 243 k-points, light settings) to 13 s (12 atoms, 150 k-points, spin-polarised, light settings) on 4 vCPUs (AMD EPYC), summing to 1.7 min.", "r²SCAN single point, 3 runs (12 atoms, spin-polarised, light settings): from 6 s (240 k-points) to 11 s (200 k-points) on 16 vCPUs (AMD EPYC), summing to 25 s.", "r²SCAN relaxation (6 atoms, 320 k-points, 4 steps): 13 s on 4 vCPUs (AMD EPYC).", "r²SCAN single point with band energies (6 atoms, 320 k-points, bands at 249 k-points): 7 s on 16 vCPUs (AMD EPYC).", "Together these used 17 vCPU-minutes."]}}